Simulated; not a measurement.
{"formula": "SrAu3Ga5", "space_group": "Cmcm", "property": "optical response and colour of a metal", "method": {"name": "r²SCAN", "program": "dft", "known_error": "In our tests on 21 metals, its reflectance near 633 nm missed the measured one by 4 percentage points in the median, but by 19 to 28 in copper, TiN and AuAl₂, and in an earlier test by 38 in VN."}, "notes": ["The spectrum is that of independent particles, without local fields or spin–orbit coupling. The free electrons' damping isn't calculated, but taken as 0.1 eV. The transitions between bands are smeared by 0.1 eV, and their lifetimes, which would smooth peaks and dips, are left out.", "A reflectance is a flat surface's at normal incidence, and the colour is that of its mirror reflection in daylight. They and ε are means over polarisations. The film is free-standing and has that mean ε, and the sunlight is AM1.5G. The sphere is far smaller than the wavelength, and a value for a range is a mean over photon energy.", "r²SCAN puts the filled d bands of Au too high, so any transitions from them begin too low, in a true metal by some tenths of an eV.", "The lowest plasmon is taken as the first energy at which ε₁ rises through zero with an ε₂ under 2, or under 5 if that zero is sharp. The strongest peak of energy loss can lie far higher. Over 8 eV ε₁ often grazes zero, so the plasmon can be many eV wide, and another zero could have counted. Its energy hasn't been tested against measurement."], "values": {"unscreened_plasma_energy_of_free_electrons_eV": 4.18, "least_unscreened_plasma_energy_over_polarisations_eV": 3.7, "polarisation_of_plasmon_and_onset": "along a", "lowest_plasmon_eV": 12.95, "interband_onset_eV": null, "reflectance_percent": {"450 nm": 66, "550 nm": 65, "633 nm": 67, "650 nm": 67}, "permittivity_at_633_nm": {"ε1": -11, "ε2": 27}, "interband_ε2": {"0.5 eV": 75, "0.75 eV": 72, "1 eV": 50, "1.25 eV": 43, "1.5 eV": 37, "2 eV": 25, "3 eV": 12, "5 eV": 4.1}, "plasmonic_quality_−ε1/ε2_at_633_nm": 0.42, "colour_CIELAB": {"L*": 85, "a*": 1, "b*": 0, "C*": 1}, "sunlight_absorbed_by_an_opaque_piece_percent": 32, "daylight_through_a_10_nm_film_percent": 17, "width_of_hyperbolic_range_eV": 0.0, "absorption_of_a_small_sphere_in_water_um2_per_um3": {"400 to 700 nm": 12, "700 to 1350 nm": 3.5}, "mean_interband_ε2_from_800_to_2500_nm": 54}, "structure": {"cell": {"a": 4.185, "b": 13.073, "c": 13.372}, "sites": [["Sr", "4c", 0, 0.162, 0.25], ["Au", "4c", 0, 0.8784, 0.25], ["Au", "8f", 0, 0.3805, 0.5524], ["Ga", "4a", 0, 0, 0], ["Ga", "8f", 0, 0.19, 0.5687], ["Ga", "8f", 0, 0.4493, 0.1513]], "relaxed_in": "r²SCAN", "starting_structure": "a calculated one from the Alexandria database"}, "ground_state": {"method": "r²SCAN", "program": "dft", "energy_above_hull_meV_per_atom": 66, "magnetic_order": "none"}, "notes_on_the_results": {"notes": ["The free electrons' plasma energy is 4.18 eV (4.6 along a, 3.7 along b and 4.2 along c). The plasmon is given for light polarised along a, where the crystal conducts best. With the transitions between bands, the lowest plasmon lies at 12.95 eV, where that polarisation's ε₁ rises through zero and ε₂, with the free electrons' part, is 0.94.", "For light polarised along a, the ε₂ of the transitions between bands is already over 1 at 0.3 eV, the lowest energy that is looked at, so no onset is given. A clear window, in which it stays under 1 just above the plasmon, is looked for only where the plasmon lies under 5 eV.", "At 633 nm, depending on the polarisation, it reflects 67% along a, 64% along b and 70% along c, a contrast of 5 points by the unrounded values.", "The absorption of a small sphere of it in water has no strong, clear peak between 0.5 and 5 eV, but rises to 129 μm² per μm³ by 5 eV. The sphere's plasmon needs ε₁ near −3.5 and a small ε₂.", "From 0.45 eV to 0.79 eV, ε₁ is negative for one polarisation and positive for another. But to count as hyperbolic it has to be larger in size than ε₂ in both, and no such range is 0.05 eV wide. Within that stretch it comes nearest at 0.60 eV, where ε is −14 + 63i along a, 21 + 90i along b and −37 + 86i along c."]}, "run_times": {"this_property": ["r²SCAN single point with independent-particle optics (18 atoms, 192 k-points, 249 bands, k·p interpolation between the k-points): 2.5 min on 16 vCPUs (Intel Xeon)."]}}